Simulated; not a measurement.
{"formula": "RbNa2HfCl8", "space_group": "P2/m", "property": "relaxed structure and formation energy", "method": {"name": "r²SCAN+rVV10", "program": "dft"}, "notes": ["A learned potential took the relaxation's first steps, and DFT finished it. No distortion of lower symmetry was looked for, except any that an order of spins or orbitals brings, so the crystal may be unstable against one.", "The values with spin–orbit coupling rest on a further run, with no atom moved. All the others leave it out.", "The hull is built from a list of measured and predicted phases of these elements, in the same method. Most of those were relaxed by a learned potential and then loosely by DFT, which in a few left the potential's cell as it was.", "In our tests the cohesive energies of 22 transition metals missed by 0.4 eV per atom on average, and a compound carries its elements' errors in proportion.", "The states at the Fermi level are averaged over about 0.1 eV.", "A label such as Cl1 counts that element's sites, in the structure's order.", "The formation energy is relative to bcc Rb, bcc Na, hcp Hf and Cl₂ molecules.", "Our list of phases has no other structure of this formula, so none was compared."], "caution": "Some of these results are doubtful; see the notes after them.", "structure": {"cell": {"a": 5.63, "b": 9.097, "c": 6.457, "beta": 91.54}, "sites": [["Rb", "1a", 0, 0, 0], ["Na", "2l", 0.5, 0.272, 0.5], ["Hf", "1b", 0, 0.5, 0], ["Cl", "2m", 0.2482, 0, 0.4892], ["Cl", "2n", 0.2429, 0.5, 0.3213], ["Cl", "4o", 0.2428, 0.3051, 0.8527]], "relaxed_in": "r²SCAN+rVV10", "before_relaxation": {"source": "a calculated one from the Alexandria database", "space_group": "P2/m", "cell": {"a": 5.758, "b": 9.26, "c": 6.669, "beta": 91.13}, "sites": [["Rb", "1a", 0, 0, 0], ["Na", "2l", 0.5, 0.2761, 0.5], ["Hf", "1b", 0, 0.5, 0], ["Cl", "2m", 0.2518, 0, 0.488], ["Cl", "2n", 0.2404, 0.5, 0.3107], ["Cl", "4o", 0.2387, 0.308, 0.8544]]}}, "values": {"formation_energy_eV_per_atom": -1.992, "energy_above_hull_meV_per_atom": 92, "cohesive_energy_eV_per_atom": 3.68, "band_gap_eV": 0.0, "states_at_fermi_level_per_eV_per_atom": 0.05, "unenhanced_sommerfeld_coefficient_mJ_per_K2_per_mol_of_atoms": 0.11, "density_g_per_cm3": 2.98, "volume_Å3_per_atom": 27.55, "magnetic_order": "none", "formation_energy_with_spin_orbit_eV_per_atom": -1.991, "band_gap_with_spin_orbit_eV": 0.0, "states_at_fermi_level_with_spin_orbit_per_eV_per_atom": 0.05, "dimensions_of_bonding": 3, "is_polar": false, "nearest_neighbours_Å": {"Hf–Cl": 2.45, "Na–Cl": 2.75, "Cl–Cl": 2.8, "Rb–Cl": 3.25}, "neighbours": {"Rb": "8 Cl (4 at 3.25, 2 at 3.42 and 2 at 3.62 Å)", "Na": "6 Cl (2 at 2.75, 2 at 2.76 and 2 at 2.85 Å)", "Hf": "6 Cl at 2.45 Å [HfCl₆ octahedron]", "Cl1": "2 Cl at 2.80 and 2.83 Å, 2 Na at 2.85 Å and 2 Rb at 3.42 and 3.62 Å", "Cl2": "1 Hf at 2.45 Å and 2 Na at 2.76 Å", "Cl3": "1 Hf at 2.45 Å, 1 Na at 2.75 Å and 1 Rb at 3.25 Å"}, "lowest_mixture_of_other_formulas": [{"formula": "Na2HfCl6", "space_group": "P2_1/c", "share_of_atoms": 0.375, "formation_energy_eV_per_atom": -2.196, "structure_is_from": "OQMD"}, {"formula": "Rb2HfCl6", "space_group": "Fm-3m", "share_of_atoms": 0.375, "formation_energy_eV_per_atom": -2.362, "structure_is_by_analogy": true}, {"formula": "NaCl", "space_group": "Fm-3m", "share_of_atoms": 0.167, "formation_energy_eV_per_atom": -2.147, "structure_is_from": "the Materials Project"}, {"formula": "Cl2", "space_group": "Cmce", "share_of_atoms": 0.083, "formation_energy_eV_per_atom": -0.207, "structure_is_from": "the Materials Project"}], "energy_above_that_mixture_meV_per_atom": 92}, "notes_on_the_results": {"notes": ["Through its 6 Cl, Na shares edges with 2 Na, and corners with 4 Hf. Through its 6 Cl, Hf shares corners with 8 Na. That count leaves out Rb.", "No lower state came from starting with parallel or opposed spins. The first, coarse run had moments, which died in the relaxation.", "Its Fermi level lies about 1.0 eV below a gap of about 2.9 eV, with 1 hole between them for every 12 atoms.", "In our runs, under 1% of the halogen-rich crystals that began from a measured structure were metals without moments. So the real crystal may distort, split its valences or take moments, and have a gap, though HSE06 seldom opened one in such a metal's own structure."], "on_the_method": {"known_error": "On compounds with a large volume per atom in our tests, it missed measured formation enthalpies by 0.06 eV per atom and volumes by 1.7% on average. Its competing phases and elements may have used any of our builds. Put on one zero, their energies agreed within 0.13 meV per atom in nine of ten, but about one magnetic run in fifty ended in another state."}}, "run_times": {"relaxation_and_ground_state": ["The learned potential PET-MAD, first guess at the structure, which DFT may not use (12 atoms): 17 s on 4 vCPUs (AMD EPYC).", "r²SCAN+rVV10 single point, 5 runs (12 atoms): from 10 s (60 k-points, light settings) to 26 s (36 k-points, spin-polarised) on 4 vCPUs (Intel Xeon), summing to 77 s.", "r²SCAN+rVV10 single point, 8 runs: from 6 s (12 atoms, 60 k-points, spin-polarised, light settings) to 23 s (24 atoms, 36 k-points, spin-polarised, light settings) on 16 vCPUs (Intel Xeon), summing to 1.9 min.", "r²SCAN+rVV10 relaxation, 2 runs (12 atoms, 120 k-points, spin-polarised, 5 steps): 23 to 31 s each on 16 vCPUs (Intel Xeon).", "r²SCAN+rVV10 single point with band energies (12 atoms, 144 k-points, bands at 210 k-points): 18 s on 16 vCPUs (Intel Xeon).", "r²SCAN+rVV10 single point with density of states (12 atoms, 60 k-points, 480-point k-mesh for the density of states): 12 s on 16 vCPUs (Intel Xeon).", "r²SCAN+rVV10+SOC single point with density of states (12 atoms, 60 k-points, 480-point k-mesh for the density of states): 1.9 min on 16 vCPUs (Intel Xeon).", "Together these used 89 vCPU-minutes."]}}